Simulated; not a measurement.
{"formula": "Mo2Co3Si", "space_group": "P6_3/mmc", "property": "a calculation that gave no result", "of": {"calculation": "small strains"}, "method": {"name": "small strains, for the crystal as relaxed in r²SCAN", "program": "The DFT code for the ground state"}, "notes": ["The remaining notes are on the crystal's structure and ground state.", "r²SCAN puts the magnetic metals Cr, Fe and Co too low in energy beside many of their compounds, so one that has been made can seem unstable, most of all where that element is among its competing phases."], "caution": "The crystal's structure or ground state is in some doubt; see the notes after the results.", "structure": {"cell": {"a": 4.729, "c": 7.378}, "sites": [["Mo", "4f", "1/3", "2/3", 0.0656], ["Co", "6h", 0.829, 0.658, 0.25], ["Si", "2a", 0, 0, 0]], "relaxed_in": "r²SCAN", "starting_structure": "a calculated one from the Materials Project"}, "ground_state": {"method": "r²SCAN", "program": "dft", "energy_above_hull_meV_per_atom": 34, "magnetic_order": "ferrimagnetic", "kind_of_order_is_decided_in_this_method": false}, "notes_on_the_results": {"notes": ["A strained cell's electrons did not reach self-consistency.", "The remaining notes are on the crystal's structure and ground state.", "The magnetic order is undecided, since the lowest states are too close to rank with confidence. DFT often gives a metal weak moments that the real one lacks, so this one's may not be real.", "In its magnetic order, a distortion strains the crystal by up to 0.5%, which is averaged out in the structure that is given."]}, "run_times": {"this_calculation": ["r²SCAN relaxation in a fixed cell for the elastic constants (12 atoms, 1,152 k-points, spin-polarised, 4 steps): 91 s on 16 vCPUs (AMD EPYC).", "r²SCAN relaxation in a fixed cell for the elastic constants, with its SCF unconverged, 4 runs (12 atoms, 1,152 k-points, spin-polarised): 6.2 to 29 min each on 16 vCPUs, summing to 68 min.", "Together these used 19 vCPU-hours."]}}